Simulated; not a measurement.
{"material": "amorphous Hf₀.₆Al₀.₄O₁.₈ on monolayer MoTe₂", "family": "amorphous insulators on monolayer channels", "design": {"channel": "MoTe2", "host": "Hf", "guest": "Al", "share": 0.4, "nitrogen": 0}, "what": "one periodic stack of amorphous Hf₀.₆Al₀.₄O₁.₈ and monolayer MoTe₂, with two interfaces", "formula": "Al20Hf30Mo12H8O94Te24", "method": "A stack is periodic, with one perfect trigonal prismatic sheet of 12 formula units between the two faces of a film of the insulator. The film was melted and quenched alone by the learned potential PET-MAD, with every mass set to 25 u, and four hydrogens on each face, which extra anions balance (two H₂O in an oxide). Restraints kept it within 21 Å, the anions apart, and each hydrogen on an anion near its face. That potential, with D3's dispersion, laid the sheet on the film and set the stack's height. Then r²SCAN+rVV10 relaxed its atoms for up to about eight steps at Γ, and r²SCAN at one other k-point lined up the sheet and the film's middle by the potentials at their atoms. The insulator's edges are medians over 6 cells of the glass alone, which PET-MAD quenched and r²SCAN relaxed. They are from PBE0 with 1/ε∞ of exact exchange, in one snapshot of PET-MAD's zero-point and 300 K vibrations. The sheet is cut from the 2H crystal, as r²SCAN+rVV10 relaxes that. Its edges are the free sheet's in HSE06, each moved as spin–orbit coupling moves r²SCAN's. The code is our DFT code, but for the crystal, the spin–orbit shifts and the glass's ε∞, which are VASP's.", "check_against_measurements": {"summary": "This method failed its check, against 20 barriers for holes by photoemission on MoS₂ and WS₂ of one or more layers. A change of insulator was 1.31 eV off (root mean square), where 0.5 was allowed and predicting no change gives 1.28. The values were 1.0 eV off, and the worst, one each of TiO₂ and ZnO, 2.5 eV. Three changes of channel on silica were 0.95 eV off, against 0.57. Six conduction edges by internal photoemission were from 0.4 eV too low to 1.4 eV too high. These figures are from before hydrogen was tethered to the anions in the melt. The channel's gap, which the barrier for electrons subtracts, is unchecked, as are the density, the permittivity and the bonds.", "properties": {}}, "caveats": ["The barriers rest on the dipoles of the film's faces, which the potential and the assumed amount of hydrogen set, and the standard errors leave that out. The potential feels no long-range field, and nothing keeps a film unpolarised. So a stack's barriers are for the film's middle, between faces whose own can differ by 2 eV. An insulator that is grown on a sheet may meet it quite differently, and its screening of the sheet's gap isn't included.", "A stack has a gap if r²SCAN gives it over 0.3 eV at its one k-point. The others are averaged in, and the mean is unsound if they are the majority.", "By our own rule, a cell is partly crystallised if its cations' strongest Bragg peak is over half a perfect crystal's. Glassy ones have 0.15 to 0.4 of it, and some lie between.", "The hybrid's gaps of these glasses can miss those of real films by about 2 eV either way. Silica's is 9.9 eV against a measured 8.9 (Afanas'ev and Stesmans, 2000).", "The quick quench leaves defects in some films, such as molecules of water, or silicon with under four anions."], "this_stack": {"electron_barrier_ev": 2.067, "hole_barrier_ev": 3.149, "r2scan_gap_at_one_k_point_ev": 1.506}, "mean_of_all_stacks": {"electron_barrier_ev": 1.986, "hole_barrier_ev": 3.224, "percent_with_a_gap": 100.0}, "partly_crystallised": false, "strongest_bragg_peak_of_the_cations": 0.195, "closest_pair_across_without_hydrogen": {"atoms": "Te–O", "angstrom": 3.16}, "hydrogens_on_no_anion": 0, "oxygens_with_two_or_more_hydrogens": 0, "quench_ps": 14.7, "structure_from_learned_potential": {"lattice_angstrom": [[12.271, 0.0, 0.0], [-6.135, 10.627, 0.0], [0.0, 0.0, 23.734]], "sites_fractional": [["Mo", 0.1708, 0.6746, 0.0699], ["Te", 0.8394, 0.3432, 0.9941], ["Te", 0.8361, 0.34, 0.1454], ["Mo", 0.3406, 0.0075, 0.0685], ["Te", 0.0038, 0.6748, 0.9949], ["Te", 0.0053, 0.6748, 0.147], ["Mo", 0.1714, 0.1762, 0.071], ["Te", 0.838, 0.8396, 0.9944], ["Te", 0.8368, 0.8409, 0.1469], ["Mo", 0.3375, 0.5072, 0.0702], ["Te", 0.0052, 0.1747, 0.9945], ["Te", 0.0033, 0.1729, 0.1465], ["Mo", 0.5025, 0.8389, 0.0671], ["Te", 0.1705, 0.5069, 0.9947], ["Te", 0.1706, 0.5076, 0.1459], ["Mo", 0.5041, 0.3405, 0.07], ["Te", 0.1683, 0.007, 0.997], ["Te", 0.1755, 0.0086, 0.1444], ["Mo", 0.6711, 0.6743, 0.0701], ["Te", 0.3371, 0.3403, 0.9947], ["Te", 0.3384, 0.341, 0.1467], ["Mo", 0.8389, 0.0069, 0.0692], ["Te", 0.504, 0.6712, 0.9933], ["Te", 0.5041, 0.6758, 0.1449], ["Mo", 0.6705, 0.1768, 0.068], ["Te", 0.3353, 0.8387, 0.9922], ["Te", 0.3397, 0.8408, 0.1439], ["Mo", 0.838, 0.5084, 0.0706], ["Te", 0.504, 0.1754, 0.9924], ["Te", 0.5045, 0.1739, 0.145], ["Mo", 0.0028, 0.8395, 0.0714], ["Te", 0.6712, 0.5072, 0.9948], ["Te", 0.6704, 0.5075, 0.1459], ["Mo", 0.0039, 0.3403, 0.0704], ["Te", 0.6722, 0.0081, 0.9928], ["Te", 0.6681, 0.0079, 0.1406], ["Al", 0.0569, 0.2305, 0.3864], ["O", 0.3612, 0.5382, 0.2836], ["O", 0.9941, 0.096, 0.4379], ["O", 0.5568, 0.101, 0.5364], ["Hf", 0.8157, 0.6269, 0.6586], ["O", 0.1605, 0.1442, 0.7389], ["Hf", 0.1502, 0.4533, 0.4876], ["Al", 0.798, 0.4683, 0.7856], ["Al", 0.7027, 0.7991, 0.2839], ["O", 0.9267, 0.252, 0.4101], ["Hf", 0.5794, 0.6639, 0.7226], ["Al", 0.8625, 0.7243, 0.3564], ["Hf", 0.3364, 0.3135, 0.477], ["Hf", 0.3154, 0.3267, 0.7256], ["Hf", 0.8047, 0.0289, 0.7268], ["O", 0.7001, 0.6002, 0.3667], ["O", 0.5055, 0.3874, 0.4358], ["O", 0.2778, 0.1752, 0.4199], ["O", 0.3361, 0.47, 0.5108], ["Al", 0.9669, 0.3381, 0.751], ["O", 0.2582, 0.685, 0.5965], ["Hf", 0.9013, 0.9565, 0.6053], ["O", 0.4421, 0.8919, 0.855], ["O", 0.2792, 0.637, 0.4922], ["O", 0.4822, 0.6914, 0.5572], ["O", 0.4969, 0.9585, 0.3642], ["O", 0.6519, 0.3427, 0.379], ["Hf", 0.261, 0.5623, 0.7417], ["Al", 0.5727, 0.8691, 0.3714], ["O", 0.2479, 0.4009, 0.7868], ["O", 0.9088, 0.7207, 0.4264], ["Hf", 0.3388, 0.5372, 0.6014], ["O", 0.5127, 0.9288, 0.6119], ["O", 0.6852, 0.0498, 0.7869], ["O", 0.6953, 0.1542, 0.4378], ["O", 0.9011, 0.9474, 0.6942], ["Hf", 0.7767, 0.3418, 0.6655], ["Al", 0.5457, 0.2254, 0.4995], ["O", 0.262, 0.4467, 0.6814], ["O", 0.6676, 0.8462, 0.7534], ["O", 0.4762, 0.4875, 0.5994], ["O", 0.2376, 0.695, 0.7014], ["O", 0.794, 0.0733, 0.6477], ["O", 0.1528, 0.4086, 0.5766], ["Hf", 0.2394, 0.5116, 0.3531], ["O", 0.4619, 0.9131, 0.7199], ["Al", 0.0616, 0.9972, 0.7069], ["Al", 0.5153, 0.2994, 0.7816], ["Hf", 0.4423, 0.0699, 0.6996], ["O", 0.5248, 0.1609, 0.2998], ["O", 0.4486, 0.2739, 0.5352], ["O", 0.7877, 0.2739, 0.5894], ["O", 0.1782, 0.3324, 0.4395], ["O", 0.6524, 0.4097, 0.8131], ["O", 0.6944, 0.3591, 0.4928], ["Hf", 0.1301, 0.7278, 0.643], ["O", 0.4437, 0.6812, 0.6687], ["Al", 0.4151, 0.0007, 0.3165], ["Hf", 0.1423, 0.8763, 0.3031], ["O", 0.9844, 0.7071, 0.3225], ["O", 0.3007, 0.265, 0.6403], ["O", 0.3001, 0.8857, 0.273], ["O", 0.4659, 0.1269, 0.4412], ["Hf", 0.5279, 0.5554, 0.3245], ["O", 0.042, 0.9128, 0.7744], ["O", 0.651, 0.1809, 0.699], ["O", 0.0796, 0.9655, 0.3626], ["Al", 0.9911, 0.9869, 0.312], ["Hf", 0.0623, 0.6513, 0.3949], ["O", 0.028, 0.1566, 0.6131], ["Hf", 0.8455, 0.4504, 0.546], ["O", 0.831, 0.5912, 0.5117], ["O", 0.6877, 0.4243, 0.6155], ["Al", 0.8117, 0.0862, 0.3217], ["O", 0.3077, 0.8991, 0.6411], ["O", 0.2824, 0.0058, 0.7387], ["O", 0.8681, 0.1375, 0.5379], ["Al", 0.2119, 0.9995, 0.406], ["O", 0.4445, 0.1318, 0.6204], ["O", 0.7349, 0.9854, 0.3808], ["Hf", 0.6408, 0.6875, 0.5706], ["O", 0.0916, 0.69, 0.4778], ["O", 0.6381, 0.6466, 0.2588], ["Al", 0.2277, 0.7393, 0.5253], ["O", 0.0855, 0.4858, 0.7704], ["Al", 0.0778, 0.055, 0.4851], ["Hf", 0.4571, 0.6464, 0.472], ["O", 0.1364, 0.3428, 0.3321], ["Hf", 0.2269, 0.0637, 0.7998], ["O", 0.4054, 0.5549, 0.3941], ["Hf", 0.7897, 0.2999, 0.3857], ["O", 0.3578, 0.8971, 0.5159], ["O", 0.9992, 0.7421, 0.693], ["O", 0.4843, 0.4857, 0.7413], ["O", 0.8441, 0.8412, 0.3198], ["Hf", 0.822, 0.0889, 0.4553], ["O", 0.1922, 0.175, 0.5297], ["O", 0.4768, 0.278, 0.7061], ["O", 0.9369, 0.185, 0.7586], ["O", 0.6541, 0.9693, 0.4976], ["O", 0.3195, 0.0578, 0.3453], ["O", 0.2525, 0.9834, 0.866], ["O", 0.9656, 0.112, 0.3263], ["O", 0.3589, 0.2515, 0.8026], ["Al", 0.6741, 0.1828, 0.775], ["O", 0.9346, 0.6226, 0.8048], ["O", 0.8556, 0.7568, 0.5921], ["O", 0.7789, 0.208, 0.3149], ["O", 0.7431, 0.9627, 0.2669], ["O", 0.8208, 0.3306, 0.7794], ["O", 0.7831, 0.6867, 0.7399], ["O", 0.7175, 0.8765, 0.5844], ["O", 0.1317, 0.9484, 0.4715], ["O", 0.877, 0.4915, 0.4064], ["O", 0.1896, 0.8401, 0.3852], ["O", 0.1158, 0.7854, 0.5669], ["Al", 0.9399, 0.7521, 0.7608], ["O", 0.522, 0.1559, 0.786], ["Hf", 0.9862, 0.7787, 0.5088], ["O", 0.1864, 0.6403, 0.3252], ["O", 0.977, 0.4069, 0.5231], ["Al", 0.3887, 0.799, 0.6568], ["O", 0.9363, 0.5576, 0.617], ["Hf", 0.9712, 0.2822, 0.5958], ["Al", 0.4151, 0.9897, 0.581], ["Hf", 0.7194, 0.5081, 0.436], ["Hf", 0.486, 0.327, 0.6175], ["O", 0.6209, 0.6399, 0.4887], ["O", 0.4926, 0.8083, 0.435], ["Al", 0.1697, 0.1543, 0.6036], ["Hf", 0.4596, 0.2477, 0.3689], ["O", 0.8, 0.4867, 0.7129], ["O", 0.9436, 0.3439, 0.675], ["Hf", 0.5208, 0.87, 0.7882], ["O", 0.5747, 0.7574, 0.3295], ["O", 0.4302, 0.6795, 0.7804], ["O", 0.1164, 0.5155, 0.4122], ["O", 0.4571, 0.3732, 0.318], ["Hf", 0.5111, 0.9888, 0.4583], ["O", 0.9565, 0.9398, 0.5273], ["O", 0.66, 0.6469, 0.6524], ["O", 0.0982, 0.0006, 0.6343], ["Hf", 0.6821, 0.0362, 0.5769], ["O", 0.0652, 0.9562, 0.2565], ["H", 0.7174, 0.9833, 0.2314], ["H", 0.2362, 0.7125, 0.3008], ["H", 0.6136, 0.1885, 0.2956], ["H", 0.3211, 0.4665, 0.2588], ["H", 0.2309, 0.9686, 0.9053], ["H", 0.2821, 0.4049, 0.8236], ["H", 0.0105, 0.6158, 0.8041], ["H", 0.3908, 0.9301, 0.8613]]}, "structure_after_r2scan": {"lattice_angstrom": [[12.271, 0.0, 0.0], [-6.135, 10.627, 0.0], [0.0, 0.0, 23.734]], "sites_fractional": [["Mo", 0.2061, 0.7304, 0.0709], ["Te", 0.874, 0.3829, 0.9909], ["Te", 0.8716, 0.3802, 0.1496], ["Mo", 0.3912, 0.0479, 0.07], ["Te", 0.0395, 0.7154, 0.9922], ["Te", 0.0405, 0.7145, 0.1508], ["Mo", 0.2049, 0.2313, 0.0711], ["Te", 0.8741, 0.8801, 0.9915], ["Te", 0.8694, 0.8785, 0.1493], ["Mo", 0.3879, 0.5474, 0.0695], ["Te", 0.0394, 0.2144, 0.9911], ["Te", 0.0373, 0.2129, 0.1503], ["Mo", 0.5228, 0.864, 0.0668], ["Te", 0.2048, 0.5476, 0.0014], ["Te", 0.2056, 0.5467, 0.1393], ["Mo", 0.5227, 0.3642, 0.0698], ["Te", 0.2055, 0.0481, 0.0051], ["Te", 0.2096, 0.0492, 0.1403], ["Mo", 0.705, 0.7283, 0.0692], ["Te", 0.3711, 0.3798, 0.991], ["Te", 0.3735, 0.382, 0.1493], ["Mo", 0.8887, 0.0473, 0.0699], ["Te", 0.539, 0.712, 0.9892], ["Te", 0.5383, 0.716, 0.1474], ["Mo", 0.7061, 0.232, 0.0692], ["Te", 0.3695, 0.88, 0.9902], ["Te", 0.377, 0.8809, 0.1484], ["Mo", 0.8892, 0.548, 0.0707], ["Te", 0.5386, 0.2141, 0.99], ["Te", 0.54, 0.215, 0.1492], ["Mo", 0.0234, 0.8648, 0.0721], ["Te", 0.7062, 0.546, 0.001], ["Te", 0.7052, 0.5465, 0.1392], ["Mo", 0.0223, 0.364, 0.0704], ["Te", 0.7071, 0.049, 0.9992], ["Te", 0.7036, 0.0468, 0.1354], ["Al", 0.0476, 0.2209, 0.386], ["O", 0.356, 0.5353, 0.2836], ["O", 0.9859, 0.0866, 0.4377], ["O", 0.5473, 0.0919, 0.5369], ["Hf", 0.8083, 0.6184, 0.6569], ["O", 0.1518, 0.1341, 0.7365], ["Hf", 0.1419, 0.4423, 0.487], ["Al", 0.7885, 0.4588, 0.7843], ["Al", 0.6943, 0.7901, 0.2839], ["O", 0.9198, 0.2439, 0.412], ["Hf", 0.5746, 0.6546, 0.7222], ["Al", 0.8537, 0.7169, 0.3579], ["Hf", 0.3273, 0.3028, 0.4766], ["Hf", 0.308, 0.3165, 0.7247], ["Hf", 0.7987, 0.0192, 0.727], ["O", 0.6919, 0.5901, 0.3668], ["O", 0.497, 0.3776, 0.4363], ["O", 0.2688, 0.1634, 0.4205], ["O", 0.3272, 0.4596, 0.5105], ["Al", 0.9602, 0.3291, 0.7507], ["O", 0.2502, 0.6738, 0.5958], ["Hf", 0.8929, 0.959, 0.6033], ["O", 0.4297, 0.8816, 0.8516], ["O", 0.2705, 0.6267, 0.4919], ["O", 0.4754, 0.6816, 0.5565], ["O", 0.4887, 0.9473, 0.3655], ["O", 0.6439, 0.3333, 0.3798], ["Hf", 0.2554, 0.5523, 0.7418], ["Al", 0.5659, 0.8591, 0.3727], ["O", 0.2432, 0.3918, 0.787], ["O", 0.8945, 0.715, 0.4288], ["Hf", 0.3319, 0.5278, 0.6009], ["O", 0.5035, 0.9187, 0.6118], ["O", 0.6772, 0.04, 0.7855], ["O", 0.689, 0.1457, 0.4399], ["O", 0.8928, 0.9377, 0.6917], ["Hf", 0.7692, 0.3323, 0.6651], ["Al", 0.536, 0.2151, 0.4993], ["O", 0.2544, 0.4374, 0.6811], ["O", 0.6617, 0.8368, 0.7527], ["O", 0.4693, 0.4776, 0.5982], ["O", 0.23, 0.6834, 0.7008], ["O", 0.7869, 0.0642, 0.6481], ["O", 0.1454, 0.4013, 0.5765], ["Hf", 0.2313, 0.5022, 0.3514], ["O", 0.4537, 0.9014, 0.7194], ["Al", 0.0527, 0.9867, 0.7046], ["Al", 0.5059, 0.2877, 0.7812], ["Hf", 0.4326, 0.0581, 0.6997], ["O", 0.5175, 0.1496, 0.3019], ["O", 0.439, 0.263, 0.535], ["O", 0.7785, 0.2599, 0.589], ["O", 0.1703, 0.3218, 0.4389], ["O", 0.6432, 0.3995, 0.8121], ["O", 0.6852, 0.3473, 0.4924], ["Hf", 0.1206, 0.7134, 0.6426], ["O", 0.4367, 0.6716, 0.6677], ["Al", 0.4065, 0.989, 0.3175], ["Hf", 0.1333, 0.8654, 0.3031], ["O", 0.9748, 0.697, 0.3251], ["O", 0.2946, 0.2579, 0.6392], ["O", 0.2915, 0.8729, 0.2745], ["O", 0.4581, 0.1171, 0.4409], ["Hf", 0.5203, 0.5455, 0.3243], ["O", 0.0319, 0.9036, 0.7724], ["O", 0.6424, 0.1705, 0.6976], ["O", 0.0711, 0.9549, 0.3626], ["Al", 0.9839, 0.978, 0.3116], ["Hf", 0.0554, 0.6406, 0.3952], ["O", 0.0256, 0.1544, 0.6161], ["Hf", 0.8364, 0.4383, 0.5448], ["O", 0.8216, 0.5788, 0.512], ["O", 0.6801, 0.4121, 0.6141], ["Al", 0.8014, 0.0757, 0.3219], ["O", 0.2989, 0.8882, 0.6414], ["O", 0.2758, 0.9956, 0.741], ["O", 0.8633, 0.1186, 0.5411], ["Al", 0.2027, 0.9877, 0.4065], ["O", 0.434, 0.1206, 0.6204], ["O", 0.7274, 0.9765, 0.3821], ["Hf", 0.6352, 0.6798, 0.5697], ["O", 0.0802, 0.6771, 0.4784], ["O", 0.6296, 0.6372, 0.2592], ["Al", 0.2178, 0.7286, 0.5251], ["O", 0.0798, 0.4755, 0.7703], ["Al", 0.0696, 0.0451, 0.4847], ["Hf", 0.4482, 0.6355, 0.4717], ["O", 0.1269, 0.3333, 0.3318], ["Hf", 0.2143, 0.0548, 0.7995], ["O", 0.3954, 0.5446, 0.3939], ["Hf", 0.7821, 0.2919, 0.3879], ["O", 0.3489, 0.8867, 0.516], ["O", 0.9907, 0.7326, 0.6919], ["O", 0.477, 0.4761, 0.7394], ["O", 0.8363, 0.8326, 0.3196], ["Hf", 0.8148, 0.0796, 0.4565], ["O", 0.1824, 0.1661, 0.5295], ["O", 0.4677, 0.2675, 0.7055], ["O", 0.93, 0.176, 0.7581], ["O", 0.6472, 0.9624, 0.499], ["O", 0.3108, 0.0465, 0.3457], ["O", 0.2335, 0.9798, 0.8688], ["O", 0.9556, 0.1016, 0.3264], ["O", 0.3496, 0.2411, 0.8012], ["Al", 0.6663, 0.1728, 0.7736], ["O", 0.9237, 0.6133, 0.8033], ["O", 0.846, 0.7437, 0.589], ["O", 0.7697, 0.1987, 0.3175], ["O", 0.7286, 0.9522, 0.2672], ["O", 0.8126, 0.3215, 0.7774], ["O", 0.774, 0.6775, 0.7388], ["O", 0.7083, 0.8673, 0.5852], ["O", 0.1227, 0.9378, 0.4722], ["O", 0.8696, 0.4846, 0.4079], ["O", 0.1815, 0.8298, 0.3865], ["O", 0.1074, 0.7744, 0.5674], ["Al", 0.9307, 0.7431, 0.7597], ["O", 0.5149, 0.1458, 0.7849], ["Hf", 0.9746, 0.7689, 0.5103], ["O", 0.1763, 0.6308, 0.3247], ["O", 0.9668, 0.3912, 0.5224], ["Al", 0.3805, 0.7883, 0.6567], ["O", 0.9277, 0.5443, 0.6166], ["Hf", 0.9649, 0.2744, 0.5961], ["Al", 0.405, 0.9789, 0.581], ["Hf", 0.7088, 0.5002, 0.4369], ["Hf", 0.4788, 0.3173, 0.6168], ["O", 0.6129, 0.6295, 0.4876], ["O", 0.4877, 0.7999, 0.4367], ["Al", 0.1635, 0.1464, 0.6034], ["Hf", 0.4519, 0.237, 0.3686], ["O", 0.7893, 0.4771, 0.7116], ["O", 0.9369, 0.336, 0.6747], ["Hf", 0.5143, 0.8603, 0.7874], ["O", 0.5694, 0.7474, 0.3317], ["O", 0.4255, 0.6702, 0.7793], ["O", 0.1098, 0.5057, 0.4118], ["O", 0.4486, 0.3627, 0.3186], ["Hf", 0.5031, 0.9788, 0.4588], ["O", 0.9473, 0.932, 0.527], ["O", 0.6522, 0.6364, 0.6511], ["O", 0.0901, 0.9923, 0.6323], ["Hf", 0.6728, 0.0301, 0.5777], ["O", 0.0597, 0.947, 0.2565], ["H", 0.7105, 0.9778, 0.2307], ["H", 0.2272, 0.7039, 0.3007], ["H", 0.6066, 0.1782, 0.2976], ["H", 0.3221, 0.4785, 0.252], ["H", 0.2178, 0.9794, 0.9087], ["H", 0.2791, 0.3955, 0.8235], ["H", 0.0007, 0.6097, 0.8072], ["H", 0.3809, 0.9201, 0.8623]]}, "definitions": "The barrier for holes is the channel's valence edge less the insulator's, and that for electrons is the insulator's conduction edge less the channel's. By our own rule, the glass's valence edge passes over one filled level for every 20 anions, which in oxides usually puts it 0.2 to 0.7 eV under the highest, and with nitrogen can put it further. Its conduction edge passes over up to as many empty levels that are spread over fewer than ten atoms.", "run_times": ["r²SCAN and HSE06 on the channel in our DFT code, 2 runs (3 to 12 atoms): 17 to 235 s each on 16 vCPUs (AMD EPYC, Intel Xeon).", "melt, quench and vibrations of the glass with PET-MAD, 6 runs (112 atoms): 1,629 to 2,533 s each on 4 vCPUs (AMD EPYC).", "r²SCAN relaxation of the glass in our DFT code, 6 runs (112 atoms): 223 to 724 s each on 16 vCPUs (AMD EPYC, Intel Xeon).", "levels of the glass in our DFT code, once with HSE06 and twice with dielectric-dependent PBE0, 6 runs (112 atoms): 414 to 774 s each on 16 vCPUs (AMD EPYC, Intel Xeon).", "melt and quench of the film with PET-MAD, 16 runs (152 atoms): 2,379 to 5,106 s each on 4 vCPUs (AMD EPYC).", "relaxation of the sheet on the film with PET-MAD and D3, 16 runs (188 atoms): 574 to 881 s each on 4 vCPUs (AMD EPYC).", "r²SCAN+rVV10 relaxation of the stack in our DFT code, 16 runs (188 atoms): 121 to 443 s each on 16 vCPUs (AMD EPYC, Intel Xeon)."]}